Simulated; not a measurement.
{"formula": "RbAgAuCl6", "space_group": "P1", "property": "refractive index and optical absorption", "method": {"name": "r²SCAN+rVV10 by independent particles, moved to HSE06's gap, without excitons, local fields, phonons or spin–orbit coupling", "program": "dft", "known_error": "We have no test on magnets, and in our tests on 54 other crystals with direct gaps over 1.2 eV, it missed the refractive index measured below the gap by 3% on average."}, "notes": ["The onsets share the error of HSE06's gap. We have no test on such magnets, and in our tests on 44 magnetic insulators of 3d metals HSE06 missed the measured gap by 0.7 eV on average.", "The remaining notes are on the crystal's structure and ground state.", "Without a U, the gap in r²SCAN+rVV10 of a compound with moments on an open d shell can be several times too narrow.", "r²SCAN+rVV10 can choose the wrong magnetic order, or give one to a crystal that really has none."], "caution": "Some of these results are doubtful; see the notes after them.", "structure": {"cell": {"a": 6.629, "b": 5.717, "c": 7.536, "alpha": 79.25, "beta": 113.58, "gamma": 105.07}, "sites": [["Rb", "1a", 0, 0, 0], ["Ag", "1a", 0.6852, 0.1903, 0.3149], ["Au", "1a", 0.366, 0.1886, 0.6144], ["Cl", "1a", 0.0265, -0.0582, 0.5983], ["Cl", "1a", -0.0291, 0.4389, 0.2075], ["Cl", "1a", 0.3994, -0.0775, 0.4352], ["Cl", "1a", 0.3394, 0.4487, 0.7969], ["Cl", "1a", 0.5361, -0.0945, 0.0692], ["Cl", "1a", 0.7066, 0.4191, 0.6047]], "relaxed_in": "r²SCAN+rVV10", "starting_structure": "a calculated one from the Alexandria database"}, "values": {"refractive_index_at_long_wavelengths": 2.09, "electronic_permittivity": 4.38, "refractive_index_at_589_nm": 2.54, "refractive_index_at_589_nm_by_polarisation": {"at 49° from b": 1.83, "at 41° from a": 2.78, "at 28° from c": 2.86}, "birefringence_at_long_wavelengths": 0.621, "birefringence_at_589_nm": 1.031, "abbe_number": null, "onset_of_direct_absorption_at_1_per_μm_eV": 1.66, "onset_above_band_gap_eV": 0.11, "onset_of_direct_absorption_at_10_per_μm_eV": 1.66, "direct_absorption_at_589_nm_per_μm": 1.1, "efficiency_of_an_ideal_solar_cell_0.5_μm_thick_by_direct_absorption_percent": 17.1}, "ground_state": {"method": "r²SCAN+rVV10", "program": "dft", "energy_above_hull_meV_per_atom": 80, "magnetic_order": "antiferromagnetic"}, "notes_on_the_results": {"notes": ["Every transition is moved up by 0.96 eV, which makes the least direct gap 1.66 eV, as in HSE06. The band gap in HSE06 is 1.55 eV, and without phonons nothing is absorbed between the two.", "The transition across r²SCAN+rVV10's least direct gap is weak: its Kane energy 2|p|²/m is 0.07 eV, as a mean over polarisations. No transition at that point up to 3.0 eV higher has a mean Kane energy of 1 eV. But absorption is strong just above that gap, so the transition across the least direct gap doesn't describe the edge.", "Up to 9 eV, the mean ε₂, smoothed by 0.1 eV, has peaks of 3.4 at 2.5 eV, 3.3 at 3.6 eV, 2.6 at 4.2 eV and 2.3 at 5.4 eV.", "Light of 589 nm lies above the direct gap, so the index there is the real part of a complex one, which we haven't tested and which can change fast with the wavelength. The mean index doesn't rise from 656 nm to 486, where it is 2.20 and 2.09, so it has no Abbe number.", "Sunlight (AM1.5G) offers 27.4 mA/cm² above the band gap of 1.55 eV, of which a film 500 nm thick on a mirror, with no reflection at its front, absorbs 15.1 by direct transitions. With only the radiative loss of a perfect absorber with that gap, a film's efficiency would be 17.1%. That is as uncertain as the absorption near the edge.", "The shift exceeds the gap that it corrects, so the strength of the absorption near the edge is uncertain. Where that absorption is strong, the index is uncertain too, even at long wavelengths. In a magnet one shift for all transitions is crude, and those within an ion's own shell, which colour many such crystals, are missing. If p, d or f levels of Au form a band edge, spin–orbit coupling mixes them, which can brighten a weak or forbidden transition, though not one that parity forbids.", "The remaining notes are on the crystal's structure and ground state.", "The crystal's relaxation moved far from the starting structure."]}, "run_times": {"this_property": ["HSE06 single point with band energies (18 atoms, 18 k-points, bands at 9 k-points, spin-polarised): 1.9 min on 32 vCPUs (Intel Xeon).", "r²SCAN+rVV10 single point with independent-particle optics (18 atoms, 90 k-points, 179 bands, k·p interpolation between the k-points, spin-polarised): 4.6 min on 16 vCPUs (Intel Xeon).", "r²SCAN+rVV10 single point with independent-particle optics (18 atoms, 90 k-points, 1 k-point for the optics, 28 empty bands, spin-polarised): 3.9 min on 16 vCPUs (Intel Xeon).", "Together these used 3.3 vCPU-hours."]}}